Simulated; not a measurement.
{"formula": "C9H13NO4", "space_group": "Cc", "property": "band gap", "method": {"name": "HSE06, without phonons or spin–orbit coupling, but for the values that name the coupling", "program": "dft", "known_error": "In our tests on crystals of molecules or rare-gas atoms, HSE06's gap was 2 to 4.6 eV narrower than our G₀W₀'s and 3.8 narrower than one measured band gap, though 0.3 above one edge of absorption."}, "notes": ["Coordinates of k are in the reciprocal axes of the conventional cell."], "values": {"band_gap_eV": 4.32, "gap_type": "indirect", "valence_top_at": "zone-boundary point k = (0.5, 0.5, −0.5)", "conduction_bottom_at": "zone-boundary point k = (1, 0, 0)", "least_direct_gap_eV": 4.57, "least_direct_gap_at": "zone-boundary point k = (1, 0, 0)", "band_gap_with_spin_orbit_eV": 4.32}, "structure": {"cell": {"a": 20.731, "b": 4.458, "c": 10.875, "beta": 115.71}, "sites": [["C", "4a", 0, -0.0144, 0], ["C", "4a", 0.0286, 0.0201, 0.3936], ["C", "4a", 0.1697, 0.3751, 0.3441], ["C", "4a", 0.1918, 0.4561, 0.481], ["C", "4a", 0.2102, 0.1682, 0.3102], ["C", "4a", 0.2536, 0.3347, 0.5812], ["C", "4a", 0.2717, 0.0481, 0.4116], ["C", "4a", 0.2949, 0.1299, 0.5483], ["C", "4a", 0.3607, 0.0033, 0.156], ["H", "4a", 0.0002, 0.1897, 0.3162], ["H", "4a", 0.007, 0.2347, 0.5477], ["H", "4a", 0.0279, 0.1535, 0.0782], ["H", "4a", 0.0849, 0.0859, 0.4438], ["H", "4a", 0.0824, 0.3948, 0.7819], ["H", "4a", 0.1601, 0.3853, 0.0071], ["H", "4a", 0.1922, 0.1002, 0.2047], ["H", "4a", 0.2702, 0.4002, 0.6866], ["H", "4a", 0.3028, 0.1117, 0.885], ["H", "4a", 0.3963, 0.3916, 0.8616], ["H", "4a", 0.4016, 0.4703, 0.5063], ["H", "4a", 0.4103, 0.2343, 0.3902], ["H", "4a", 0.4751, 0.2141, 0.2537], ["O", "4a", 0.0239, 0.2652, 0.8319], ["O", "4a", 0.1104, 0.4893, 0.2432], ["O", "4a", 0.3775, 0.0655, 0.7795], ["O", "4a", 0.3985, 0.1804, 0.1229], ["N", "4a", 0.422, 0.4457, 0.4363]], "relaxed_in": "r²SCAN+rVV10", "starting_structure": "a measured one from the Crystallography Open Database"}, "ground_state": {"method": "r²SCAN+rVV10", "program": "dft", "energy_above_hull_meV_per_atom": 138, "band_gap_eV": 3.55, "magnetic_order": "none"}, "notes_on_the_results": {"notes": ["Spin–orbit coupling doesn't change the gap in r²SCAN on this structure, and so is taken not to change HSE06's.", "The remaining notes are on the crystal's structure and ground state.", "Its volume ends 5% smaller than in the measured structure from which it began. The calculation leaves out thermal and zero-point expansion."]}, "run_times": {"this_property": ["HSE06 single point with band energies (54 atoms, 15 k-points, bands at 5 k-points): 45 s on 16 vCPUs (Intel Xeon).", "r²SCAN single point, 2 runs (54 atoms): 8 s (24 k-points) and 34 s (96 k-points) on 16 vCPUs.", "r²SCAN single point with band energies, 3 runs (54 atoms, 24 k-points): from 7 s (bands at 15 k-points) to 38 s (bands at 74 k-points) on 16 vCPUs, summing to 58 s.", "r²SCAN+SOC single point with band energies (54 atoms, 24 k-points, with a search for the band edges over many further k-points): 51 s on 16 vCPUs (AMD EPYC).", "Together these used 52 vCPU-minutes.", "Of these, the runs added for a study of the band edges with spin–orbit coupling (methods run: r²SCAN, r²SCAN+SOC) used 40 vCPU-minutes.", "A calculation may also rest on runs that weren't added for it."]}}